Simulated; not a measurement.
{"formula": "CaAg3", "space_group": "Pmmn", "property": "Bader charges", "method": {"name": "r²SCAN, with Bader's analysis of the density", "program": "our DFT code", "known_error": "In our tests on over 100 crystals, our DFT code's and VASP's mean charges of an element differed by 0.01 e in the median, and by about 0.3 e at most, in perchlorates, where our DFT code's match a calculation with all the electrons."}, "notes": ["A Bader charge is not an oxidation state: in a salt it's usually smaller, and in an alloy it also counts how the atoms share the space.", "Our own script averages the atoms' charges, and gives any maximum of the density on a bond between two like atoms of a non-metal or metalloid to those atoms.", "Electrons between the atoms, as in an electride, count as an atom's unless the density has a maximum there."], "caution": "The crystal's structure or ground state is in some doubt; see the notes after the results.", "values": {"mean_charges_e": {"Ca": 1.39, "Ag": -0.46}, "mean_basin_volumes_Å3": {"Ca": 13.5, "Ag": 23.0}}, "structure": {"origin_choice": 2, "cell": {"a": 4.889, "b": 6.168, "c": 5.477}, "sites": [["Ca", "2a", 0.25, 0.25, 0.147], ["Ag", "2b", 0.25, 0.75, 0.216], ["Ag", "4e", 0.25, 0.0075, 0.6536]], "relaxed_in": "r²SCAN", "starting_structure": "a calculated one from the Alexandria database"}, "ground_state": {"method": "r²SCAN", "program": "our DFT code", "energy_above_hull_meV_per_atom": 43, "magnetic_order": "none"}, "notes_on_the_results": {"notes": ["The remaining notes are on the crystal's structure and ground state.", "Another structure of this formula, one from Alexandria in space group R-3m, lies 26 meV per atom below the crystal."]}, "run_times": {"this_property": ["Our DFT code, r²SCAN single point with Bader charges (8 atoms, 560 k-points): 30 s on 4 vCPUs (AMD EPYC)."]}}